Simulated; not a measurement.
{"formula": "BaZnS2", "space_group": "Pnma", "property": "surface energy and band edges", "of": {"face": "(1 0 1)", "termination": "Ba, with Zn at 0.09 Å beneath it as cut"}, "method": {"name": "r²SCAN+rVV10 on a slab, with HSE06 for the band edges that are marked so", "program": "dft", "known_error": "In our tests on ten faces, ionisation energies were on average 0.4 eV off in HSE06 and 0.8 in r²SCAN, and up to 1.1 and 1.7 too low (MgO), and seven faces' affinities 0.3 and 0.4 eV off on average, and up to 0.9 and 1.2; the surface energy is untested."}, "notes": ["The band edges are the crystal's own, and leave out the face's states in the gap.", "The cut breaks 12.8 Ba–S (3.18 to 3.50 Å) and 3.2 Zn–S (2.35 Å) bonds per nm², for the two new faces together.", "The slab is bare and stoichiometric. A learned potential (PET-OMat) chose its cut and starting positions, from which r²SCAN+rVV10 relaxed it, with its middle held. A reconstruction may have been missed.", "The remaining notes are on the crystal's structure and ground state.", "The gap in r²SCAN+rVV10 is typically 20 to 30% too narrow, by our tests."], "caution": "Some of these results are doubtful; see the notes after them.", "structure": {"cell": {"a": 7.008, "b": 4.023, "c": 13.862}, "sites": [["Ba", "4c", 0.2316, 0.25, 0.1272], ["Zn", "4c", 0.2569, 0.25, 0.8617], ["S", "4c", 0.0125, 0.25, 0.7454], ["S", "4c", 0.2553, 0.25, 0.4494]], "relaxed_in": "r²SCAN+rVV10", "starting_structure": "a calculated one from the Open Quantum Materials Database", "slab": {"atoms": 48, "thickness_A": 18.8, "surface_cell": {"a": 4.02, "b": 15.53, "gamma": 90.0}}}, "values": {"surface_energy_J_per_m2": 0.62, "ionisation_energy_eV": 4.88, "electron_affinity_eV": 2.7, "ionisation_energy_hse06_eV": 5.22, "electron_affinity_hse06_eV": 2.43, "gap_at_face_eV": 1.92, "filled_surface_states_above_valence_top_eV": 0.25, "tensile_surface_stress_averaged_over_directions_N_per_m": -0.3, "outer_atoms_move_out_from_slab_middle_A": {"Ba": -0.66}}, "ground_state": {"method": "r²SCAN+rVV10", "program": "dft", "energy_above_hull_meV_per_atom": 27, "magnetic_order": "none"}, "notes_on_the_results": {"notes": ["The surface stress isn't converged with thickness: a thinner slab gives -0.1 N/m.", "Another cut of this face gives 0.62 J/m²."]}, "run_times": {"this_property": ["The learned potential PET-OMat, first guess at the structure, which DFT may not use (16 atoms): 13 s on 4 vCPUs (AMD EPYC).", "The learned potential PET-OMat, screening and relaxations of candidate slabs, 3 runs (at most 128 atoms): from 30 s (1 face) to 6.4 min (13 faces) on 16 vCPUs, summing to 8.0 min.", "r²SCAN+rVV10 relaxation in a fixed cell, 7 runs (cell with vacuum): from 8 s (16 atoms, 12 k-points, 5 steps) to 77 s (32 atoms, 8 k-points, 11 steps) on 16 vCPUs, summing to 4.0 min.", "r²SCAN+rVV10 single point, 6 runs (cell with vacuum): from 14 s to 42 s (both of those: 48 atoms, 10 k-points) on 16 vCPUs, summing to 2.4 min.", "r²SCAN+rVV10 single point, 7 runs: from 11 s (16 atoms, 6 k-points, cell with vacuum) to 38 s (32 atoms, 3 k-points, cell with vacuum) on 4 vCPUs (Intel Xeon), summing to 2.7 min.", "r²SCAN+rVV10 single point with band energies, 3 runs (cell with vacuum): from 41 s (32 atoms, 15 k-points, bands at 26 k-points) to 91 s (48 atoms, 10 k-points, bands at 21 k-points) on 16 vCPUs (Intel Xeon), summing to 3.2 min.", "r²SCAN+rVV10 single point with band energies, 2 runs (16 atoms, 30 k-points, bands at 1 k-point): 22 to 23 s each on 4 vCPUs (Intel Xeon).", "HSE06 single point with band energies (16 atoms, 30 k-points, bands at 1 k-point): 26 s on 16 vCPUs (Intel Xeon).", "HSE06 single point, 3 runs (cell with vacuum): from 10 s (16 atoms, 6 k-points) to 49 s (32 atoms, 3 k-points) on 16 vCPUs, summing to 74 s.", "Together these used 5.4 vCPU-hours.", "These runs were for 4 cuts of its faces together."]}}